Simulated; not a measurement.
{"formula": "LaAgSnSe3", "space_group": "Pnma", "property": "electric field gradients and quadrupole couplings", "method": {"name": "r²SCAN+rVV10", "program": "dft", "known_error": "In our tests on 74 crystals, 83 quadrupole couplings of various elements lay typically 10% from the measured ones, and within 25% four times in five, though small ones can be far off."}, "notes": ["The gradients are for atoms at rest. Vzz is the tensor's principal value of largest size. A coupling is the size of eQVzz/h, for the isotope's tabulated quadrupole moment Q (Stone, IAEA, INDC(NDS)-0833, 2021). A site's number counts its element's sites in the structure's order.", "Spin–orbit coupling is left out, which can move the gradients at and beside Sn. In our tests it moved some heavy elements' by next to nothing, and Bi's in Bi₂Se₃ by over half.", "The remaining notes are on the crystal's structure and ground state.", "r²SCAN+rVV10 puts Cu's and Ag's filled d levels too high, so such a compound's gap is typically 0.6 to 1.1 eV too narrow, and can close."], "caution": "Some of these results are doubtful; see the notes after them.", "values": {"sites": {"Ag": {"Vzz_1e21_V_per_m2": 3.36, "asymmetry": 0.93}, "La": {"Vzz_1e21_V_per_m2": 3.94, "asymmetry": 0.44, "Vzz_axis": "towards a neighbouring Se", "isotope": "139La", "quadrupole_coupling_size_MHz": 19.6, "highest_NQR_line_MHz": 4.12}, "Sn": {"Vzz_1e21_V_per_m2": -6.17, "asymmetry": 0.32}, "Se1": {"Vzz_1e21_V_per_m2": 13.6, "asymmetry": 0.02}, "Se2": {"Vzz_1e21_V_per_m2": -17.3, "asymmetry": 0.81}, "Se3": {"Vzz_1e21_V_per_m2": 9.56, "asymmetry": 0.13}}}, "structure": {"cell": {"a": 11.85, "b": 4.401, "c": 12.026}, "sites": [["Ag", "4c", 0.2463, 0.25, 0.2079], ["La", "4c", 0.4878, 0.25, 0.8181], ["Sn", "4c", 0.335, 0.25, 0.4859], ["Se", "4c", 0.0386, 0.25, 0.1313], ["Se", "4c", 0.2203, 0.25, 0.8265], ["Se", "4c", 0.4031, 0.25, 0.0603]], "relaxed_in": "r²SCAN+rVV10", "starting_structure": "a calculated one from the Open Quantum Materials Database"}, "ground_state": {"method": "r²SCAN+rVV10", "program": "dft", "energy_above_hull_meV_per_atom": 96, "magnetic_order": "none"}, "notes_on_the_results": {"notes": ["Where the asymmetry is near 1, Vzz's sign and axis say little."]}, "run_times": {"this_property": ["r²SCAN+rVV10 single point with electric field gradients (24 atoms, 84 k-points): 42 s on 16 vCPUs (Intel Xeon)."]}}